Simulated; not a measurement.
{"material": "amorphous Ga₂₃Se₇₀Te₇", "nominal_atomic_percent": {"Ga": 23.0, "Se": 70.0, "Te": 7.0}, "how_its_cells_were_made": "A learned potential (a NEP) cooled 6 melts of about 100 atoms (starting temperature 1200 K) at 0.7 K/ps, under 0.3 GPa, and another, PET-MAD, annealed them. VASP, in r²SCAN+rVV10 without spin, then relaxed each glass's atoms and volume at 0 K. The melts were cooled under a load, which was chosen to bring six trial glasses near their measured densities. So fast a quench leaves more disorder than a real glass has, and the composition may really crystallise or unmix.", "cell": "Number 1 of 6. One cell's values scatter about the glass's.", "atoms_in_the_cell": {"Ga": 22, "Se": 68, "Te": 7}, "structure": {"method": "A learned potential's quench, last relaxed in r²SCAN+rVV10 by our DFT code.", "cubic_cell_side_angstrom": 14.106, "positions_angstrom": {"Ga": [[6.84, 7.13, 2.93], [1.75, 9.07, 1.12], [12.85, 4.31, 1.46], [4.88, 11.72, 5.68], [11.57, 13.89, 5.78], [5.06, 9.83, 2.4], [3.91, 1.94, 2.5], [10.81, 7.03, 7.08], [11.0, 7.49, 3.47], [1.37, 3.89, 4.06], [0.28, 11.92, 12.64], [12.93, 10.04, 1.54], [9.35, 3.44, 1.08], [10.97, 3.23, 4.4], [7.17, 0.55, 0.88], [9.75, 0.52, 3.2], [5.73, 4.14, 0.38], [4.91, 13.2, 2.23], [5.06, 7.57, 13.78], [11.29, 10.53, 5.85], [3.04, 0.52, 5.19], [3.72, 6.37, 2.92]], "Se": [[0.01, 9.63, 13.47], [13.79, 14.06, 9.77], [6.8, 8.65, 1.06], [12.19, 8.27, 5.5], [9.95, 11.25, 3.98], [9.13, 5.9, 12.96], [12.09, 1.13, 3.81], [6.83, 12.15, 8.57], [3.37, 10.76, 1.06], [2.62, 8.95, 6.49], [12.77, 12.26, 10.84], [5.81, 3.18, 7.67], [14.0, 3.54, 6.14], [3.56, 1.18, 9.33], [9.27, 13.58, 1.18], [3.47, 2.89, 4.72], [5.47, 13.31, 14.03], [8.84, 2.83, 3.36], [4.55, 9.26, 12.14], [12.99, 12.13, 6.35], [3.55, 3.24, 0.57], [1.45, 2.4, 7.69], [6.53, 6.86, 7.57], [5.17, 11.88, 10.15], [10.5, 10.52, 8.14], [1.89, 6.15, 4.36], [0.94, 3.18, 11.35], [4.91, 13.96, 6.44], [12.65, 12.39, 1.84], [5.29, 8.13, 9.27], [0.07, 13.41, 0.39], [9.23, 13.29, 5.26], [6.17, 11.62, 3.53], [0.49, 2.87, 2.14], [5.98, 5.69, 12.71], [6.67, 10.24, 12.17], [5.8, 4.99, 2.72], [1.96, 7.54, 11.07], [8.62, 4.25, 9.74], [12.12, 5.24, 3.63], [10.1, 3.07, 6.61], [2.56, 12.52, 12.01], [9.19, 8.58, 8.02], [13.07, 6.37, 0.21], [4.91, 8.15, 4.14], [9.12, 5.66, 5.93], [11.45, 2.84, 0.16], [2.64, 10.95, 5.24], [12.32, 5.79, 8.51], [2.95, 6.92, 0.67], [0.69, 9.02, 7.82], [10.68, 9.19, 1.87], [6.29, 3.82, 9.82], [1.29, 9.61, 9.99], [5.09, 5.31, 6.68], [10.11, 9.51, 11.92], [0.11, 5.71, 7.11], [0.28, 8.77, 2.92], [9.9, 0.54, 9.06], [6.13, 1.12, 3.03], [7.53, 2.64, 13.79], [8.71, 7.55, 4.46], [11.59, 1.5, 7.68], [2.66, 13.91, 2.86], [6.45, 10.46, 6.99], [1.04, 0.4, 6.56], [13.56, 1.43, 11.68], [9.25, 5.85, 1.16]], "Te": [[3.33, 6.38, 9.34], [7.97, 8.44, 10.85], [11.73, 5.55, 12.35], [3.24, 2.12, 11.69], [9.78, 2.29, 10.86], [2.7, 12.8, 9.51], [11.74, 7.98, 10.78]]}}, "density": {"method": "The volume that VASP's r²SCAN+rVV10 gave after the learned potential's quench.", "known_error": "It was about 4% under the measured density in 32 chalcogenide glasses and films.", "g_per_cm3": 4.61}, "thermal_conductivity": {"method": "Calculated by the harmonic theory of Allen and Feldman, in r²SCAN+rVV10 without spin, by our plane-wave PAW DFT code. That relaxed the cell's atoms again at its volume, to 0.003 eV/Å, and found its force constants by perturbation theory, at 420 eV and Γ. They were interpolated to 4×4×4 wavevectors. The long-ranged forces of the Born charges are left out in this cell, where the filled and empty levels at that k-point, which may be a defect's, lie within 0.5 eV, and the levels there are smeared by 0.05 eV. A mode's diffusivity sums its couplings to the others by the heat flux, and we gave that sum's delta function a Gaussian's standard deviation of 0.41 meV, which is four spacings of the lower half of the modes. The modes have Bose–Einstein statistics, and the structure is frozen at every temperature. Anharmonicity, the long free paths of sound waves, any electrons' heat and a film's interfaces are left out.", "known_error": "It usually reads low, and it failed its check on changes. For about 35 chalcogenide glasses and films at room temperature, it gave a median of about 0.75 of the measured value, and 0.6 to 1.15 for eight in ten. Most bulk selenides read about 0.7, as did Ge₂Sb₂Te₅, the best-measured film, while one laboratory's films and two Te-rich glasses mostly read high. It followed the changes among bulk Ge–Ga–Se glasses, but among like tellurides it did worse than assuming none. Other temperatures are unchecked, and many such glasses soften or crystallise below 600 K.", "at_300_k_w_per_m_k": 0.145, "along_x_y_and_z_at_300_k_w_per_m_k": [0.135, 0.173, 0.128], "by_temperature_w_per_m_k": {"100 K": 0.13, "150 K": 0.139, "200 K": 0.143, "250 K": 0.144, "300 K": 0.145, "400 K": 0.147, "500 K": 0.147, "600 K": 0.147}}, "run_times": ["r²SCAN+rVV10 relaxation, perturbation theory and Allen–Feldman sums in our DFT code (97 atoms): 3,583 s on 16 vCPUs (AMD EPYC)."]}